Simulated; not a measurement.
{"formula": "CaMgOS", "space_group": "Pca2_1", "property": "electric field gradients and quadrupole couplings", "method": {"name": "r²SCAN", "program": "dft", "known_error": "In our tests on 74 crystals, 83 quadrupole couplings of various elements lay typically 10% from the measured ones, and within 25% four times in five, though small ones can be far off."}, "notes": ["The gradients are for atoms at rest. Vzz is the tensor's principal value of largest size. A coupling is the size of eQVzz/h, for the isotope's tabulated quadrupole moment Q (Stone, IAEA, INDC(NDS)-0833, 2021).", "The remaining notes are on the crystal's structure and ground state.", "The gap in r²SCAN is typically 20 to 30% too narrow, by our tests."], "caution": "Some of these results are doubtful; see the notes after them.", "values": {"sites": {"Ca": {"Vzz_1e21_V_per_m2": -2.36, "asymmetry": 0.95, "isotope": "43Ca", "quadrupole_coupling_size_MHz": 2.33, "highest_NQR_line_MHz": 0.451}, "Mg": {"Vzz_1e21_V_per_m2": 2.72, "asymmetry": 0.08, "Vzz_axis": "at 83° to its shortest bond (to O)", "isotope": "25Mg", "quadrupole_coupling_size_MHz": 13.1, "highest_NQR_line_MHz": 3.92}, "O": {"Vzz_1e21_V_per_m2": 1.03, "asymmetry": 0.7, "isotope": "17O", "quadrupole_coupling_size_MHz": 0.635, "highest_NQR_line_MHz": 0.177}, "S": {"Vzz_1e21_V_per_m2": -1.24, "asymmetry": 0.46, "isotope": "33S", "quadrupole_coupling_size_MHz": 2.09, "highest_NQR_line_MHz": 1.08}}}, "structure": {"cell": {"a": 5.846, "b": 8.811, "c": 5.599}, "sites": [["Ca", "4a", 0.0004, 0.1668, 0], ["Mg", "4a", 0.1056, 0.5715, 0.0943], ["O", "4a", 0.0899, 0.5799, 0.4477], ["S", "4a", 0.0087, 0.1601, 0.4996]], "relaxed_in": "r²SCAN", "starting_structure": "a calculated one from the Open Quantum Materials Database"}, "ground_state": {"method": "r²SCAN", "program": "dft", "energy_above_hull_meV_per_atom": 128, "magnetic_order": "none"}, "notes_on_the_results": {"notes": ["Among the atoms of Mg, Vzz lies along 4 different directions.", "Where the asymmetry is near 1, Vzz's sign and axis say little."]}, "run_times": {"this_property": ["r²SCAN single point with electric field gradients (16 atoms, 150 k-points): 25 s on 4 vCPUs (AMD EPYC)."]}}